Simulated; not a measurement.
{"step": "ZnF* + H* → Zn* + HF*", "face": "W(110)", "about": "Part of a network of reactions for the thermal atomic layer deposition of W on itself. The slab was cut from the crystal at rev-vdW-DF2's lattice (a = 3.172 Å), and is 6.7 Å thick, with its lowest 50% of atoms held. In rev-vdW-DF2's tests of this slab with Cl, CO and an adatom, a finer k-mesh than the energies' moved an energy of adsorption by up to 0.04 eV (2.1%), a wider cell (where the site was the same) by 0.010 eV (0.5%), and more held layers by 0.02 eV (0.8%), where the percentages are of those energies' mean size.", "method": "Plane-wave PAW DFT in our DFT code. rev-vdW-DF2 made the structures and vibrations, from starts that learned potentials proposed, and r²SCAN+rVV10, optB88-vdW and RPBE are single points on those structures. optB88-vdW is close kin to rev-vdW-DF2, so their agreement shows little, and RPBE has no dispersion, so it binds large fragments too weakly. A star marks what is adsorbed. Each fragment is alone in its cell on a clean face, where a film that grows is crowded and rough. Energies are electronic, with no zero-point energy unless they say so. The slab is W64, with its lowest 32 atoms held, in a cell of 1.14 nm² by 27.5 Å, with a dipole correction. Its k-mesh is 3×3 for structures and 3×3 for energies, which are extrapolated from a Gaussian smearing of 0.2 eV. Each energy had a search for lower electronic states. rev-vdW-DF2's also tested for a magnet, and the other methods have spin only where it found one. Wavenumbers are with the slab held still, so by the reduced mass the stretch of a bond to one of its atoms is too low, by up to about half where that atom is much the lighter. Reactants and products are each at their lowest found, and apart, from runs that aren't among those timed here. Atoms count as bonded within 1.22 times the sum of their covalent radii plus 0.1 Å, and hollows of different stacking aren't told apart.", "search": "The learned potential PET-MAD began 36 scans and 80 guesses with the bonds half made, and refined the lowest. Another learned potential climbed from 32 copies of the lowest tops. DFT tried 2 of the lowest paths, and a lower one may exist. Moves between sites and conformers are taken to be faster than the step. One calculator jumped between all these structures, which is the likely cause of any warning on its trajectory's energy.", "known_errors": ["Against 15 barriers of small molecules on Ru, Rh, Ir and NiAl, derived from measurements (three are those of functionals that match molecular beams, one of them RPBE), the mean absolute error was 0.41 eV (46% of the mean size) in rev-vdW-DF2, 0.50 (55%) in r²SCAN+rVV10, 0.35 (39%) in optB88-vdW and 0.16 (18%) in RPBE. On average rev-vdW-DF2 put the 7 from the gas 0.56 eV (77%) too low, the 5 splittings on the surface 0.29 eV (31%) too low and the 3 recombinations 0.28 eV (22%) too high. In rev-vdW-DF2, 29 differences between them of over 0.2 eV (0.87 on average) were 58% off, and 86% had the right sign. So rev-vdW-DF2 missed our pass mark (0.2 eV and 25%, with differences under 50% off and 85% right in sign). RPBE met it. Trends between faces are barely tested. No measured case had a halogen, a precursor or a large ligand, or was on Mo or a silicide.", "In all 26 whole reactions that were checked against tabulated enthalpies (of metal halides, carbonyls and RuO₄), all four methods put the way from the gaseous precursor to the film too far uphill, by a mean 1.6 to 1.9 eV a molecule (47% to 57% of the mean size). Their spread doesn't show this error, and how it's shared among the steps is unknown.", "A random 162 steps were searched again on PET-MAD alone, about three times as hard and from another seed. In rev-vdW-DF2 its top was over 0.1 eV lower (about 14% of a typical barrier) in 24, and that much higher in 11. Only 10 of the lower ones were converged saddles that lead to the products, and those were at most 0.5 eV lower.", "As a test of the program alone, VASP made r²SCAN+rVV10 single points on the same structures for 1099 steps of smaller fragments without spin. Its barriers differed from our DFT code's by a mean 0.004 eV (0.6% of their mean size), and by at most 0.03."], "outcome": "The top is a saddle that was converged on DFT's forces, with a negative curvature along its mode. DFT relaxations from its two sides gave the structures before and after it. Those could stop at 0.05 eV/Å, so either may be a shelf and no true minimum. It's the highest point of a path of several stages, not all of which DFT followed.", "top_above_the_reactants_eV": {"rev-vdW-DF2": 1.47, "r²SCAN+rVV10": 1.61, "optB88-vdW": 1.53, "RPBE": 1.37, "range": "0.24 eV, 16% of their mean size (0.14 eV without RPBE)"}, "reaction_energy_eV": {"rev-vdW-DF2": 1.34, "r²SCAN+rVV10": 1.53, "optB88-vdW": 1.39, "RPBE": 1.24, "range": "0.29 eV, 21% of their mean size (0.19 eV without RPBE)", "signs": "agree"}, "rates": {"about": "By transition-state theory, at kT/h over the highest in free energy of the top and the two sides, with no tunnelling, diffusion or count of equivalent paths. Where two fragments meet, a constant is per site, and is to be multiplied by both coverages. The adsorbate's atoms vibrate harmonically on a rigid slab, with imaginary modes and those under 50 cm⁻¹ raised to that, which understates the entropy of what is loosely bound.", "°C": [200, 300, 400], "forward": {"rev-vdW-DF2_zero_point_change_to_the_top_eV": -0.09, "rev-vdW-DF2_prefactor_over_the_top_at_300_°C_per_s": "2.0e+13", "log10_rate_constant_per_s": {"rev-vdW-DF2": [-1.5, 1.2, 3.0], "r²SCAN+rVV10": [-3.0, -0.1, 2.0], "optB88-vdW": [-2.1, 0.6, 2.6], "RPBE": [-0.5, 2.0, 3.7], "range": [2.5, 2.1, 1.7], "range_without_RPBE": [1.5, 1.3, 1.0]}}, "backward": {"rev-vdW-DF2_zero_point_change_to_the_top_eV": -0.13, "rev-vdW-DF2_prefactor_over_the_top_at_300_°C_per_s": "1.3e+12", "log10_rate_constant_per_s": {"rev-vdW-DF2": [12.2, 12.2, 12.2], "r²SCAN+rVV10": [12.7, 12.6, 12.5], "optB88-vdW": [12.0, 12.1, 12.1], "RPBE": [12.1, 12.1, 12.1], "range": [0.7, 0.5, 0.4], "range_without_RPBE": [0.7, 0.5, 0.4]}}}, "in_rev-vdW-DF2": {"apart": {"ZnF*": "Zn to 4 W; F to 1 W", "H*": "H to 3 W", "Zn*": "Zn to 4 W", "HF*": "F to 1 W"}, "along_the_path": {"before": {"eV_against_the_top_on_the_structures_mesh": -1.11, "parting_Zn1–F2_Å": 1.77, "forming_F2–H3_Å": 3.73, "bonded": "Zn to 3 W; H to 3 W"}, "top": {"eV_against_the_top_on_the_structures_mesh": 0.0, "parting_Zn1–F2_Å": 2.05, "forming_F2–H3_Å": 1.22, "bonded": "Zn to 3 W"}, "after": {"eV_against_the_top_on_the_structures_mesh": -0.16, "parting_Zn1–F2_Å": 2.33, "forming_F2–H3_Å": 0.97, "bonded": "Zn to 3 W"}}, "at_the_top": {"bonds_to_the_slab_Å": {"Zn1–W(s)": [2.65, 2.73, 2.8]}, "own_bonds_Å": {"Zn1–F2": 2.05, "F2–H3": 1.22}, "bader_charge_e": -0.23, "bader_charges_e": {"Zn1": 0.28, "F2": -0.69, "H3": 0.18}, "work_function_eV": {"clean": 5.02, "with_it": 5.01}, "d_band_centre_of_the_bonded_atoms_when_clean_eV": 0.0, "largest_move_of_a_slab_atom_Å": 0.06, "wavenumbers_cm-1": "1016i 39 68 92 151 169 395 541 894", "structure_Å": "Zn1 0.00 0.00 2.10; F2 0.43 -1.87 2.83; H3 0.48 -2.34 1.71; W(s) -0.69 -1.56 -0.03; W(s) -1.58 1.07 0.05; W(s) 1.19 1.10 0.00"}}, "run_times": ["a search for a fragment's poses with the learned potential PET-MAD (66 atoms): 97 s on 16 vCPUs (Intel Xeon).", "a search for a step's saddles with the learned potential PET-MAD (67 atoms): 1,892 s on 16 vCPUs (AMD EPYC).", "rev-vdW-DF2 search for a saddle and its ends in our DFT code, with the learned potential PET-MAD choosing the steps (67 atoms): 3,353 s on 16 vCPUs (Intel Xeon).", "rev-vdW-DF2 relaxation of a slab in our DFT code (64 atoms): 78 s on 16 vCPUs (Intel Xeon).", "rev-vdW-DF2 single point on a slab in our DFT code, with a search for lower electronic states, 3 runs (64 to 67 atoms): 57 to 711 s each on 16 vCPUs (AMD EPYC, Intel Xeon).", "r²SCAN+rVV10 single point on a slab in our DFT code, with a search for lower electronic states, 2 runs (64 to 67 atoms): 232 to 348 s each on 16 vCPUs (Intel Xeon).", "optB88-vdW single point on a slab in our DFT code, with a search for lower electronic states, 2 runs (64 to 67 atoms): 48 to 94 s each on 16 vCPUs (AMD EPYC, Intel Xeon).", "RPBE single point on a slab in our DFT code, with a search for lower electronic states, 2 runs (64 to 67 atoms): 58 to 86 s each on 16 vCPUs (AMD EPYC, Intel Xeon).", "searches for saddles and their ends with a learned potential, and not DFT (67 atoms): 23 s on one shared H100.", "rev-vdW-DF2 force constants of an adsorbate by finite differences in our DFT code (67 atoms): 1,023 s on 16 vCPUs (Intel Xeon)."]}